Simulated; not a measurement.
{"formula": "Yb5O4(SeO3)2Cl3", "space_group": "C2/m", "property": "magnetic ground state among collinear orders", "method": {"name": "r²SCAN", "program": "dft", "known_error": "On compounds of Ce, Yb and the actinides in our tests, it told rightly whether a magnet has a net moment or is an antiferromagnet in 29 of 41, and gave moments to 30 of 43 that have no magnetic order. Its competing phases and elements may have used any of our builds. Put on one zero, their energies agreed within 0.13 meV per atom in nine of ten, but about one magnetic run in fifty ended in another state."}, "notes": ["The moments are spins alone, and a site's is that within a sphere whose radius is about 0.4 of its atom's shortest bond.", "A label such as Yb1 counts that element's sites, in the structure's order.", "The values with spin–orbit coupling rest on a further run, with no atom moved and the spins started along c. All the others leave it out.", "r²SCAN binds trivalent Yb too weakly, by about 0.6 eV for each Yb atom beyond its usual error, and divalent YbCl₂ by 0.4, in our tests against measurement. It also puts Yb's filled 4f levels too high, which narrows the gap of a compound of divalent Yb or closes it.", "Beside the open 4f shell of trivalent Ce, Eu or Yb, the gap in r²SCAN usually opens at the 4f levels, and was 4 to 8 times too narrow in our tests on five oxides.", "With spin–orbit coupling a gap in r²SCAN is usually too narrow, so it needn't be nearer the real one than the gap without."], "caution": "Some of these results are doubtful; see the notes after them.", "structure": {"cell": {"a": 11.876, "b": 5.374, "c": 9.718, "beta": 91.13}, "sites": [["Yb", "2a", 0, 0, 0], ["Yb", "4i", 0.2874, 0, 0.8961], ["Yb", "4i", 0.4042, 0, 0.2328], ["Se", "4i", 0.0945, 0, 0.3184], ["Cl", "2d", 0, 0.5, 0.5], ["Cl", "4i", 0.1633, 0, 0.6524], ["O", "4i", 0.2317, 0, 0.2943], ["O", "8j", 0.0601, 0.2402, 0.2031], ["O", "8j", 0.1436, 0.2546, 0.9408]], "relaxed_in": "r²SCAN", "starting_structure": "a guess, made by putting other elements into another crystal's structure, and relaxing or resizing it with learned potentials"}, "values": {"magnetic_order": "antiferromagnetic", "kind_of_order_is_decided_in_this_method": false, "net_moment_μB_per_formula_unit": 0.0, "site_moments_μB": {"Yb1": [0.89, -0.89], "Yb2": [0.91, -0.91], "Yb3": [0.91, -0.91]}, "with_spin_orbit": {"sizes_of_spin_moments_μB": {"Yb": 0.84}}, "without_it_on_the_same_k_points": {"sizes_of_spin_moments_μB": {"Yb": 0.91}}, "list_of_orders": [{"order": "the ground state's order (spins opposed in all of the Yb2–Yb2 pairs at 3.49 Å, none of the Yb2–Yb3 pairs at 3.52 Å, none of the Yb1–Yb2 pairs at 3.57 Å and all of the Yb3–Yb3 pairs at 5.63 Å)", "energy_meV_per_magnetic_atom": -20}, {"order": "spins opposed in half of the Yb2–Yb2 pairs at 3.49 Å, none of the Yb2–Yb3 pairs at 3.52 Å, none of the Yb1–Yb2 pairs at 3.57 Å and all of the Yb3–Yb3 pairs at 5.63 Å", "energy_meV_per_magnetic_atom": -20}, {"order": "spins opposed in half of the Yb2–Yb2 pairs at 3.49 Å, none of the Yb2–Yb3 pairs at 3.52 Å, none of the Yb1–Yb2 pairs at 3.57 Å and none of the Yb3–Yb3 pairs at 5.63 Å", "energy_meV_per_magnetic_atom": -20}, {"order": "parallel spins", "energy_meV_per_magnetic_atom": 0}]}, "ground_state": {"method": "r²SCAN", "program": "dft", "energy_above_hull_meV_per_atom": 0}, "notes_on_the_results": {"notes": ["By their coarse meshes of k-points, the list's energies can be several meV off.", "The magnetic order is undecided, since the lowest states are too close to rank with confidence. One of them has a net moment of 1.0 μB per formula unit, and the values are for another. Spins are opposed in all of the Yb2–Yb2 pairs at 3.49 Å and in none of the Yb2–Yb3 pairs at 3.53 Å. The pairs that Cl bridges at over 140° are Yb–Cl–Yb at 5.63 Å (180°), all opposed.", "This is the lowest state found from 31 collinear starts. The list's distances and energies, per Yb, are from rougher runs with fewer k-points, on the structure relaxed from parallel spins. With the two compared states relaxed and with the full k-points, this state lies 22 meV per Yb below parallel spins. The gap depends on the order: in r²SCAN and on the same k-points, another state, with a net moment of 1.0 μB per formula unit, has a gap that is 0.09 eV narrower. The list leaves out further states, from −19.5 up.", "In our runs on such 4f spins, the parallel order and the best opposed one mostly lie within a few meV, so a difference this large probably comes from another filling of the 4f orbitals. So the order is in doubt.", "The ground state's band edges weren't searched for again with spin–orbit coupling, so its gap with that may be too wide."]}}